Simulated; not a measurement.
{"formula": "Sc3Np(BO3)4", "space_group": "R3", "property": "relaxed structure and formation energy", "method": {"name": "r²SCAN+U (U = 1 eV on Np)", "program": "dft", "known_error": "On 18 oxides and halides of Np and Pu in our tests, each left out of the fit of its elements' energies, it missed measured formation enthalpies by 0.04 eV per atom on average, but, partly against estimated enthalpies, it put some halides 0.05 to 0.27 too low."}, "notes": ["A learned potential took the relaxation's first steps, and DFT finished it. No distortion of lower symmetry was looked for, except any that an order of spins or orbitals brings, so the crystal may be unstable against one.", "The values with spin–orbit coupling rest on a further run, with no atom moved and the spins started along c. All the others leave it out.", "The hull is built from a list of measured and predicted phases of these elements, in the same method. Most of those were relaxed by a learned potential and then loosely by DFT, which in a few left the potential's cell as it was.", "The energies of the metals with a U, and of O₂, F₂ and Cl₂, each have a shift that is fitted to measured formation enthalpies.", "A label such as B1 counts that element's sites, in the structure's order.", "Our list of phases has no other structure of this formula, so none was compared.", "The moments on neptunium are the spins alone, without the orbital moment, which opposes the spin and is usually as large or larger. The real moments on neptunium, and their order, may be quite different, or they may vanish.", "Neptunium has no stable isotope, so this crystal is radioactive.", "The formation energy isn't corrected for spin–orbit coupling.", "In our tests on NpO₂ and PuO₂, the gap in r²SCAN+U was 0.9 to 1.4 eV too narrow (against the measured gaps in McCleskey et al., J. Appl. Phys. 113, 013515, 2013).", "With spin–orbit coupling a gap in r²SCAN+U is usually too narrow, so it needn't be nearer the real one than the gap without.", "r²SCAN+U can choose the wrong magnetic order, or give one to a crystal that really has none."], "caution": "Some of these results are doubtful; see the notes after them.", "structure": {"cell": {"a": 9.814, "c": 7.932}, "sites": [["Sc", "9b", 0.008, 0.5518, 0], ["Np", "3a", 0, 0, 0.9769], ["B", "3a", 0, 0, 0.5033], ["B", "9b", 0.1191, 0.3374, 0.8334], ["O", "9b", 0.0112, 0.5958, 0.5076], ["O", "9b", 0.0162, 0.1993, 0.1794], ["O", "9b", 0.1319, 0.4423, 0.4839], ["O", "9b", 0.1437, 0.1369, 0.5039]], "relaxed_in": "r²SCAN+U (U = 1 eV on Np)", "before_relaxation": {"source": "a calculated one from the Alexandria database", "space_group": "R32", "cell": {"a": 9.891, "c": 8.004}, "sites": [["Sc", "9d", 0.5473, 0, 0], ["Np", "3a", 0, 0, 0], ["B", "3b", 0, 0, 0.5], ["B", "9e", 0.4512, 0, 0.5], ["O", "9e", 0.5913, 0, 0.5], ["O", "9e", 0.8597, 0, 0.5], ["O", "18f", 0.0192, 0.2108, 0.1796]]}}, "values": {"formation_energy_eV_per_atom": -3.32, "energy_above_hull_meV_per_atom": 0, "band_gap_eV": 2.81, "gap_is_direct": false, "least_direct_gap_eV": 2.85, "density_g_per_cm3": 4.57, "volume_Å3_per_atom": 11.03, "magnetic_order": "ferromagnetic", "kind_of_order_is_decided_in_this_method": false, "net_moment_μB_per_formula_unit": 4.0, "band_gap_with_spin_orbit_eV": 2.6, "dimensions_of_bonding": 3, "is_polar": true, "nearest_neighbours_Å": {"B–O": 1.37, "Sc–O": 2.05, "Np–O": 2.45}, "neighbours": {"Sc": "6 O at 2.05 to 2.15 Å [ScO₆ octahedron, angles 77 to 101°]", "Np": "9 O (3 at 2.45, 3 at 2.47 and 3 at 3.07 Å) [3 more O at 3.44 Å]", "B1 and B2": "3 O at 1.37 to 1.38 Å", "O1": "1 B at 1.38 Å, 2 Sc at 2.13 and 2.15 Å and 1 Np at 3.07 Å", "O2 and O3": "1 B at 1.37 Å, 1 Sc at 2.05 to 2.07 Å (B–O–Sc 128 to 136°) and 1 Np at 2.45 to 2.47 Å", "O4": "1 B at 1.38 Å and 2 Sc at 2.11 and 2.13 Å"}, "shortest_distances_of_other_pairs_Å": {"Np–B": 3.12, "Sc–Sc": 3.33, "Sc–Np": 3.83}, "lowest_mixture_of_other_formulas": [{"formula": "ScBO3", "space_group": "R-3c", "share_of_atoms": 0.516, "formation_energy_eV_per_atom": -3.361, "structure_is_from": "the Materials Project"}, {"formula": "Sc3B5O12", "space_group": "Pmna", "share_of_atoms": 0.312, "formation_energy_eV_per_atom": -3.193, "structure_is_from": "the Materials Project"}, {"formula": "NpO2", "space_group": "Fm-3m", "share_of_atoms": 0.15, "formation_energy_eV_per_atom": -3.662, "structure_is_from": "the Materials Project"}, {"formula": "B6O", "space_group": "R-3m", "share_of_atoms": 0.022, "formation_energy_eV_per_atom": -0.774, "structure_is_from": "the Materials Project"}], "energy_above_that_mixture_meV_per_atom": -22}, "notes_on_the_results": {"notes": ["The crystal's relaxation began in space group R32 with 20 atoms in the primitive cell, and didn't keep that symmetry.", "Through its 6 O, Sc shares edges with 2 Sc and 1 Np, and corners with 2 Np and 6 B. Through its 9 O, Np shares edges with 3 Sc and 3 B, and corners with 6 Sc and 3 B. Through its 3 O, B1 shares corners with 6 Sc. Through its 3 O, B2 shares an edge with 1 Np, and corners with 4 Sc and 1 Np.", "The formation energy is relative to hcp Sc (ferromagnetic in r²SCAN, unlike the real metal; the moments lower that metal by about 40 meV per Sc atom), Np's fitted energy, α-rhombohedral B and O₂'s fitted energy.", "The magnetic order is undecided, since the lowest states are too close to rank with confidence.", "The gap depends on the order: in r²SCAN+U and on the same k-points, another state, with opposed spins and no net moment, has a gap that is 0.12 eV wider.", "Occupations of the f shells' natural orbitals, out of 1 for each spin, with U = 1 eV on Np: Np, majority 1.00, 0.99 × 3, 0.03 × 3 and minority 0.02 × 5, 0.01 × 2. These 5f orbitals are found without spin–orbit coupling, which would mix them, so the real states are combinations of them.", "The electrons with a U may settle in several states, and this is the lowest that a search found in this cell. The orbitals with a U have less symmetry than the starting structure, and the atoms were free to follow. An order of f orbitals can distort a crystal far more here than it really does.", "The band gap is indirect, from a point near k = (0, 0, 0.71) to Γ. Both edges of the gap belong to the majority spin. The least direct gap within one spin lies at a point near k = (0, 0, 0.09). Here k is in the reciprocal axes of the conventional cell."]}, "run_times": {"relaxation_and_ground_state": ["The learned potential PET-OMat, first guess at the structure, which DFT may not use (20 atoms): 11 s on 4 vCPUs (AMD EPYC).", "r²SCAN+U single point, 8 runs (20 atoms, spin-polarised): from 19 s (3×3×3 k-mesh, light settings) to 87 s (54 k-points) on 4 vCPUs, summing to 7.3 min.", "r²SCAN+U single point, 7 runs (spin-polarised): from 59 s (40 atoms, 3×3×3 k-mesh, light settings) to 2.8 min (40 atoms, 108 k-points) on 16 vCPUs (Intel Xeon), summing to 11 min.", "r²SCAN+U search for the lowest filling of the orbitals, 3 runs (20 atoms, 3×3×3 k-mesh, spin-polarised, light settings): 28 s to 2.5 min each on 4 vCPUs (Intel Xeon), summing to 4.2 min.", "r²SCAN+U relaxation, 2 runs (20 atoms, 54 k-points, spin-polarised): 44 s (2 steps) and 6.1 min (20 steps) on 16 vCPUs (Intel Xeon).", "r²SCAN+U single point with band energies, 3 runs (20 atoms, 6×6×6 k-mesh, spin-polarised): from 44 s (bands at 7 k-points) to 84 s (bands at 72 k-points) on 16 vCPUs, summing to 3.0 min.", "r²SCAN+U single point with band energies (20 atoms, 28 k-points, bands at 17 k-points, spin-polarised): 42 s on 4 vCPUs (Intel Xeon).", "r²SCAN+U+SOC single point with band energies, 2 runs (20 atoms, 28 k-points): 2.3 min (bands at 17 k-points) and 9.0 min (with a search for the band edges over many further k-points) on 16 vCPUs (Intel Xeon).", "Together these used 9.4 vCPU-hours."]}}